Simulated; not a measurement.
{"formula": "TlLaMgTe3", "space_group": "Cmcm", "property": "Bader charges", "method": {"name": "r²SCAN+rVV10, with Bader's analysis of the density", "program": "our DFT code", "known_error": "In our tests on over 100 crystals, our DFT code's and VASP's mean charges of an element differed by 0.01 e in the median, and by about 0.3 e at most, in perchlorates, where our DFT code's match a calculation with all the electrons."}, "notes": ["Sites are numbered by element in the order of the structure's list, and are given only where an element's atoms differ by 0.05 e or more.", "A Bader charge is not an oxidation state: in a salt it's usually smaller, and in an alloy it also counts how the atoms share the space.", "Our own script averages the atoms' charges, and gives any maximum of the density on a bond between two like atoms of a non-metal or metalloid to those atoms.", "The values leave out spin–orbit coupling.", "The remaining notes are on the crystal's structure and ground state.", "The gap in r²SCAN+rVV10 is typically 20 to 30% too narrow, by our tests.", "With spin–orbit coupling a gap in r²SCAN+rVV10 is usually too narrow, so it needn't be nearer the real one than the gap without."], "structure": {"cell": {"a": 4.615, "b": 14.968, "c": 12.25}, "sites": [["Tl", "4c", 0, 0.2441, 0.25], ["La", "4a", 0, 0, 0], ["Mg", "4c", 0, 0.5345, 0.25], ["Te", "4c", 0, 0.9238, 0.25], ["Te", "8f", 0, 0.3596, 0.5653]], "relaxed_in": "r²SCAN+rVV10", "starting_structure": "a calculated one from the Open Quantum Materials Database"}, "values": {"mean_charges_e": {"Tl": 0.54, "La": 1.73, "Mg": 1.58, "Te": -1.28}, "charges_of_unlike_sites_e": {"Te1": -1.38, "Te2": -1.24}, "mean_basin_volumes_Å3": {"Tl": 33.1, "La": 23.5, "Mg": 7.2, "Te": 49.2}}, "ground_state": {"method": "r²SCAN+rVV10", "program": "our DFT code", "energy_above_hull_meV_per_atom": 48, "magnetic_order": "none"}, "run_times": {"this_property": ["Our DFT code, r²SCAN+rVV10 single point with Bader charges (12 atoms, 96 k-points): 69 s on 4 vCPUs (Intel Xeon)."]}}